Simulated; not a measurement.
{"formula": "Ni8Pt2Cu", "space_group": "C2/m", "property": "magnetic ground state among collinear orders", "method": {"name": "r²SCAN", "program": "dft", "known_error": "On metals of V to Ni other than oxides and halides in our tests, it told rightly whether a magnet has a net moment or is an antiferromagnet in 82 of 96, made strong magnets' net moments 14% too large on average, and gave moments to 13 of 22 that have no magnetic order. Its competing phases and elements may have used any of our builds. Put on one zero, their energies agreed within 0.13 meV per atom in nine of ten, but about one magnetic run in fifty ended in another state."}, "notes": ["The moments are spins alone, and a site's is that within a sphere whose radius is about 0.4 of its atom's shortest bond.", "A label such as Ni1 counts that element's sites, in the structure's order.", "The values with spin–orbit coupling rest on a further run, with no atom moved and the spins started along c. All the others leave it out.", "Moments that are too large can reverse the polarisation's sign, as they do in iron.", "In our tests r²SCAN made most magnetic metals' net moments too large, a few by over half. A weak moment can be several times too large, and even a large one may not be real."], "caution": "Some of these results are doubtful; see the notes after them.", "values": {"magnetic_order": "ferromagnetic", "kind_of_order_is_decided_in_this_method": true, "net_moment_μB_per_formula_unit": 6.52, "magnetisation_T": 0.6, "site_moments_μB": {"Ni1": 0.83, "Ni2": 0.82, "Ni3": 0.75, "Ni4": 0.83, "Pt": 0.32}, "spin_polarisation_at_fermi_level_percent": -70, "with_spin_orbit": {"sizes_of_spin_moments_μB": {"Ni": 0.8, "Pt": 0.31}, "net_spin_moment_μB_per_formula_unit": 6.46}, "without_it_on_the_same_k_points": {"sizes_of_spin_moments_μB": {"Ni": 0.81, "Pt": 0.32}, "net_spin_moment_μB_per_formula_unit": 6.56}, "list_of_orders": [{"order": "parallel spins", "energy_meV_per_magnetic_atom": 0}, {"order": "spins opposed in none of the Ni1–Ni1 pairs at 2.42 Å, none of the Ni3–Ni4 pairs at 2.46 Å, none at 2.49 Å and all of the Ni2–Ni2 pairs at 2.64 Å (no moment on Pt)", "energy_meV_per_magnetic_atom": 33}, {"order": "spins opposed in none of the Ni1–Ni1 pairs at 2.42 Å, all of the Ni3–Ni4 pairs at 2.46 Å, none at 2.49 Å and none of the Ni2–Ni2 pairs at 2.64 Å (0.2 μB on Pt)", "energy_meV_per_magnetic_atom": 43}, {"order": "spins opposed in all of the Ni1–Ni1 pairs at 2.42 Å, none of the Ni3–Ni4 pairs at 2.46 Å, none at 2.49 Å and none of the Ni2–Ni2 pairs at 2.64 Å (0.2 μB on Pt)", "energy_meV_per_magnetic_atom": 50}]}, "structure": {"cell": {"a": 12.914, "b": 3.621, "c": 5.688, "beta": 106.22}, "sites": [["Ni", "4i", 0.0858, 0, 0.4535], ["Ni", "4i", 0.1753, 0, 0.9075], ["Ni", "4i", 0.3678, 0, 0.8264], ["Ni", "4i", 0.4586, 0, 0.2738], ["Pt", "4i", 0.2754, 0, 0.3516], ["Cu", "2a", 0, 0, 0]], "relaxed_in": "r²SCAN", "starting_structure": "a calculated one from the Alexandria database"}, "ground_state": {"method": "r²SCAN", "program": "dft", "energy_above_hull_meV_per_atom": 49}, "notes_on_the_results": {"notes": ["By their coarse meshes of k-points, the list's energies can be several meV off.", "The polarisation is averaged over about 0.1 eV, and is negative since it favours the minority spin.", "This is the lowest state found from 43 collinear starts. The list's distances and energies, per Ni, are from rougher runs with fewer k-points, on the structure relaxed from parallel spins. With the two compared states relaxed and with the full k-points, the best other state lies 32 meV per Ni higher. The list leaves out further states, from +48 up."]}}